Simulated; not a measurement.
{"formula": "KNaTiO3", "space_group": "C2/c", "property": "lattice thermal conductivity", "of": {"temperature_K": 600}, "method": {"name": "the phonons' Boltzmann equation with three-phonon, four-phonon and isotope scattering, and wave-like tunnelling between branches, on forces from r²SCAN", "program": "The DFT code, phono3py 4.13 and FourPhonon 1.3, with our own scripts for the force constants", "known_error": "In our test of r²SCAN near 300 K on 7 crystals with such strongly damped phonons, it was typically a factor of 1.4 from the measured value, and mostly too low."}, "notes": ["The crystal is taken as perfectly ordered, and any mixing of its elements on one kind of site, as in a solid solution, would usually lower the conductivity, and greatly if their masses differ widely.", "The conductivity is a mean over directions, for the perfect lattice as it is at 0 K, whether or not that survives to this temperature.", "The force constants were fitted to the forces in 118 randomly displaced supercells, with Born charges found by perturbation theory with r²SCAN.", "The strongest bonds set the cubic forces' share, which says little of a loosely held atom.", "The carriers' medians are weighted by the heat that each mode carries, and that of the free path needn't be the product of the other two. These medians follow whichever modes still carry the heat, so more scattering can raise them.", "Branches are counted from the lowest at each wavevector.", "The phonons' mesh has 810 wavevectors, and a listed mode's share of the heat is that of all its equivalent wavevectors together. The modes nearest Γ also stand for the longer waves that the mesh misses, so their shares, and those of the lowest frequencies, depend on the mesh. The four-phonon rates are sampled at random, so the lifetime and share of a mode that is scattered mostly that way can be far off.", "Tunnelling between branches is in the conductivity, and is left out of the shares of the heat and of the medians.", "An element's sites are numbered in the order in which the structure lists them.", "Wavevectors q are in the reciprocal axes of the conventional cell.", "The remaining notes are on the crystal's structure and ground state.", "In a wide-gap oxide of Ti, V, Nb, Ta, Mo or W, the gap in r²SCAN is typically 0 to 15% below the measured edge of absorption, by our tests."], "caution": "Some of these results are doubtful; see the notes after them.", "structure": {"cell": {"a": 5.763, "b": 10.953, "c": 5.457, "beta": 97.42}, "sites": [["K", "4e", 0, 0.237, 0.25], ["Na", "4e", 0, 0.9227, 0.25], ["Ti", "4e", 0, 0.5532, 0.25], ["O", "4e", 0, 0.7142, 0.25], ["O", "8f", 0.215, 0.4755, 0.4959]], "relaxed_in": "r²SCAN", "starting_structure": "a calculated one from the Materials Project"}, "values": {"conductivity_W_per_m_K": 2.2, "conductivity_by_axis_W_per_m_K": {"a": 1.7, "b": 1.6, "c": 3.3}, "principal_conductivities_W_per_m_K": [1.6, 1.6, 3.3], "isotopically_pure_conductivity_W_per_m_K": 2.2, "conductivity_in_100_nm_grains_W_per_m_K": 2.0, "conductivity_by_axis_within_one_100_nm_grain_W_per_m_K": {"a": 1.6, "b": 1.5, "c": 3.1}, "frequency_below_which_heat_is_carried_in_100_nm_grains_cm-1": {"50%": 85, "90%": 513}, "percent_of_heat_by_the_lowest_three_branches_in_100_nm_grains": 54, "lattice_thermal_diffusivity_mm2_per_s": 0.81, "isochoric_heat_capacity_MJ_per_m3_K": 2.72, "heat_carriers": {"median_free_path_nm": 3.8, "median_speed_km_per_s": 3.2, "median_lifetime_ps": 1.5, "percent_of_heat_capacity_that_carries_half_the_heat": 2.3}, "frequency_below_which_heat_is_carried_cm-1": {"50%": 79, "90%": 503}, "percent_of_heat_by_frequency_cm-1": {"0 to 100": 59, "100 to 200": 11, "200 to 300": 6, "300 to 400": 7, "400 to 500": 8, "500 to 600": 5, "600 to 700": 3, "over 700": 3}, "percent_of_heat_by_branch": {"1": 18, "2": 23, "3": 16, "4": 2, "5": 1, "6": 1, "7 to 36": 39}, "modes_that_carry_the_most_heat": [{"branch": 3, "at": "q = (0, 1/5, 0)", "equivalent_wavevectors": 2, "frequency_cm-1": 36, "speed_km_per_s": 5.8, "lifetime_ps": 8.6, "percent_of_heat": 1.8}, {"branch": 3, "at": "q = (0, 0, 1/9)", "equivalent_wavevectors": 2, "frequency_cm-1": 54, "speed_km_per_s": 7.5, "lifetime_ps": 4.1, "percent_of_heat": 1.7}, {"branch": 3, "at": "q = (0, 1/5, 1/9)", "equivalent_wavevectors": 4, "frequency_cm-1": 61, "speed_km_per_s": 6.8, "lifetime_ps": 2.8, "percent_of_heat": 1.5}, {"branch": 2, "at": "q = (0, 1/5, 1/9)", "equivalent_wavevectors": 4, "frequency_cm-1": 36, "speed_km_per_s": 4.0, "lifetime_ps": 7.7, "percent_of_heat": 1.4}, {"branch": 2, "at": "q = (0, 1/5, 0)", "equivalent_wavevectors": 2, "frequency_cm-1": 20, "speed_km_per_s": 3.3, "lifetime_ps": 19, "percent_of_heat": 1.3}, {"branch": 3, "at": "q = (1/9, 0, 0)", "equivalent_wavevectors": 2, "frequency_cm-1": 41, "speed_km_per_s": 6.2, "lifetime_ps": 4.8, "percent_of_heat": 1.2}, {"branch": 2, "at": "q = (1/9, 1/5, 0)", "equivalent_wavevectors": 4, "frequency_cm-1": 32, "speed_km_per_s": 3.7, "lifetime_ps": 7.1, "percent_of_heat": 1.1}, {"branch": 3, "at": "q = (1/9, 1/5, 0)", "equivalent_wavevectors": 4, "frequency_cm-1": 48, "speed_km_per_s": 5.3, "lifetime_ps": 3.5, "percent_of_heat": 1.1}], "heat_capacity_weighted_anharmonic_linewidth_percent_of_frequency": 7.4, "cubic_forces_at_classical_thermal_displacements_percent_of_harmonic": 24, "four_phonon_percent_of_heat_carrying_phonons_scattering": 25, "tunnelling_percent_of_conductivity": 25}, "ground_state": {"method": "r²SCAN", "program": "dft", "energy_above_hull_meV_per_atom": 0, "magnetic_order": "none"}, "notes_on_the_results": {"notes": ["The direction of the lowest principal value lies 5° from the normal to b and c.", "The conductivity would be 32% higher without four-phonon scattering, and 1% lower in the relaxation-time approximation.", "Our own correction for the longest sound waves, which phono3py's mesh samples poorly, gives 7% of the conductivity.", "The grains' walls are taken to scatter every phonon. The conductivity in grains includes 0.54 W/(m K) of tunnelling, which was calculated again with the walls' scattering added to the modes' widths. The values by axis within one grain include tunnelling.", "Tunnelling isn't calculated again for the mean values without four-phonon scattering and with one isotope of each element, but is held at 0.54 W/(m K).", "By the fitted force constants, the lowest optical mode at Γ is 71 cm⁻¹, with 52% of its kinetic energy on O (26% on O2 and 26% on O1) and 32% on K; and the lowest mode of the waves that double the cell, at q = (0, 0, 1/2), is 57 cm⁻¹, moving the atoms mostly along a, with 38% of its kinetic energy on K, 34% on O (18% on O2 and 16% on O1) and 19% on Ti. A mode can be low because its atoms are heavy, so these shares needn't show which atom is held most loosely.", "At 600 K its phonons are strongly damped. Heat then also shifts their frequencies, which is left out, and can change the value by a third or more.", "A separate calculation of its harmonic spectrum, by frozen waves, found no imaginary mode at its own wavevectors."]}, "run_times": {"this_property": ["Drawing of randomly displaced supercells: 2 s on 4 vCPUs (AMD EPYC).", "r²SCAN single point, 20 runs (60 atoms): from 9 s (6 k-points) to 16 s (2×2×2 k-mesh) on 16 vCPUs (AMD EPYC), summing to 4.1 min.", "r²SCAN single point, 102 runs: from 10 s (36 atoms, 4 k-points) to 33 s (48 atoms, 2×2×2 k-mesh) on 4 vCPUs, summing to 35 min.", "r²SCAN DFPT permittivity and Born charges with their ground state (12 atoms, 64 k-points, further k-points of its own for the field's response): 13 s on 16 vCPUs (AMD EPYC).", "phono3py and FourPhonon, phonon Boltzmann transport with three-phonon scattering and randomly sampled four-phonon processes, after a fit of force constants to given forces (12 atoms, 810 three-phonon q-points): 9.1 min on 16 vCPUs (Intel Xeon).", "Together these used 5.9 vCPU-hours."]}}